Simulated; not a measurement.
{"formula": "Ag2PuF6", "space_group": "Immm", "property": "relaxed structure and formation energy", "method": {"name": "r²SCAN+U (U = 1 eV on Pu)", "program": "dft", "known_error": "On 18 oxides and halides of Np and Pu in our tests, each left out of the fit of its elements' energies, it missed measured formation enthalpies by 0.04 eV per atom on average, but, partly against estimated enthalpies, it put some halides 0.05 to 0.27 too low."}, "notes": ["A learned potential took the relaxation's first steps, and DFT finished it. No distortion of lower symmetry was looked for, except any that an order of spins or orbitals brings, so the crystal may be unstable against one.", "The values with spin–orbit coupling rest on a further run, with no atom moved and the spins started along c. All the others leave it out.", "The hull is built from a list of measured and predicted phases of these elements, in the same method. Most of those were relaxed by a learned potential and then loosely by DFT, which in a few left the potential's cell as it was.", "The energies of the metals with a U, and of O₂, F₂ and Cl₂, each have a shift that is fitted to measured formation enthalpies.", "The density takes Pu's mass number as 244.", "A label such as F1 counts that element's sites, in the structure's order.", "The formation energy is relative to fcc Ag, Pu's fitted energy and F₂'s fitted energy.", "The moments on plutonium are the spins alone, without the orbital moment, which opposes the spin and is usually as large or larger. The real moments on plutonium, and their order, may be quite different, or they may vanish.", "Plutonium has no stable isotope, so this crystal is radioactive.", "The formation energy isn't corrected for spin–orbit coupling.", "In our tests on NpO₂ and PuO₂, the gap in r²SCAN+U was 0.9 to 1.4 eV too narrow (against the measured gaps in McCleskey et al., J. Appl. Phys. 113, 013515, 2013).", "r²SCAN+U can choose the wrong magnetic order, or give one to a crystal that really has none."], "caution": "Some of these results are doubtful; see the notes after them.", "values": {"formation_energy_eV_per_atom": -2.697, "energy_above_hull_meV_per_atom": 16, "band_gap_eV": 1.06, "gap_is_direct": false, "least_direct_gap_eV": 1.16, "density_g_per_cm3": 7.05, "volume_Å3_per_atom": 15.03, "magnetic_order": "ferromagnetic", "kind_of_order_is_decided_in_this_method": false, "net_moment_μB_per_formula_unit": 4.0, "band_gap_with_spin_orbit_eV": 1.19, "dimensions_of_bonding": 3, "is_polar": false, "nearest_neighbours_Å": {"Pu–F": 2.21, "Ag–F": 2.51}, "neighbours": {"Ag": "8 F (2 at 2.51, 4 at 2.52 and 2 at 2.64 Å) [AgF₈ cube]", "Pu": "8 F (4 at 2.21 and 4 at 2.34 Å) [PuF₈ cube]", "F1": "2 Pu at 2.34 Å (116° apart) and 2 Ag at 2.64 Å", "F2": "1 Pu at 2.21 Å and 3 Ag (1 at 2.51 and 2 at 2.52 Å)"}, "shortest_distances_of_other_pairs_Å": {"Ag–Ag": 3.89, "Ag–Pu": 3.91, "Pu–Pu": 3.97}, "lowest_mixture_of_other_formulas": [{"formula": "PuF4", "space_group": "C2/c", "share_of_atoms": 0.556, "formation_energy_eV_per_atom": -3.89, "structure_is_from": "the Materials Project"}, {"formula": "AgF", "space_group": "P6_3/mmc", "share_of_atoms": 0.444, "formation_energy_eV_per_atom": -1.169, "structure_is_from": "our own calculations"}], "energy_above_that_mixture_meV_per_atom": -16}, "structure": {"cell": {"a": 3.971, "b": 5.656, "c": 12.041}, "sites": [["Ag", "4i", 0, 0, 0.3246], ["Pu", "2a", 0, 0, 0], ["F", "4h", 0, 0.281, 0.5], ["F", "8l", 0, 0.2336, 0.1469]], "relaxed_in": "r²SCAN+U (U = 1 eV on Pu)", "before_relaxation": {"source": "a guess, made by putting other elements into another crystal's structure, and relaxing or resizing it with learned potentials", "space_group": "Immm", "cell": {"a": 3.943, "b": 5.723, "c": 11.862}, "sites": [["Ag", "4i", 0, 0, 0.326], ["Pu", "2a", 0, 0, 0], ["F", "4h", 0, 0.2837, 0.5], ["F", "8l", 0, 0.2352, 0.1476]]}}, "notes_on_the_results": {"notes": ["Another state ties with parallel spins, which are shown by convention.", "The lowest orders that were compared lie within 1 meV per magnetic atom of each other, so in this method the crystal would order only below about 10 K, if at all, unless other pairs of spins couple more strongly.", "Through its 8 F, Ag shares edges with 7 Ag and 5 Pu. Through its 8 F, Pu shares edges with 10 Ag and 2 Pu.", "The crystal lies 16 meV per atom above another structure of this formula, one from our own calculations in space group P-62m. That structure has a formation energy of −2.712 eV per atom and 13.6 Å³ per atom, and is listed with 9 atoms in its primitive cell. On its own mesh of k-points, that structure's gap is 1.2 eV in r²SCAN+U (a full calculation may find another magnetic order, and a gap that differs by about 1 eV).", "The AgF in the mixture lies 20 meV per atom below a measured form, which is in space group Fm-3m (COD 9008598).", "The relaxed crystal is itself among the listed phases, one built by analogy with a form of K₂UF₆.", "The magnetic order is undecided, since the lowest states are too close to rank with confidence.", "The gap depends on the order: in r²SCAN+U and on the same k-points, another state, with opposed spins and no net moment, has a gap that is 0.11 eV wider.", "An order of the f orbitals strains the crystal by up to 0.3% and shifts atoms by up to 0.02 Å, which is averaged out in the structure that is given. Before that averaging, Pu has 8 F (4 at 2.21, 2 at 2.33 and 2 at 2.36 Å).", "Occupations of the f shells' natural orbitals, out of 1 for each spin, with U = 1 eV on Pu: Pu, majority 0.99 × 4, 0.17, 0.09, 0.07 and minority 0.13, 0.07, 0.05, 0.04 × 3, 0.02. These 5f orbitals are found without spin–orbit coupling, which would mix them, so the real states are combinations of them.", "The electrons with a U may settle in several states, and this is the lowest that a search found in this cell. The orbitals with a U have less symmetry than the starting structure, and the atoms were free to follow.", "The band gap is indirect, from the zone-boundary point k = (0, 0, 1) to the zone-boundary point k = (0.5, 0.5, 0). Both edges of the gap belong to the majority spin. The least direct gap within one spin lies at the zone-boundary point k = (0, 0, 1). Here k is in the reciprocal axes of the conventional cell."]}, "run_times": {"relaxation_and_ground_state": ["The learned potential PET-OMat, first guess at the structure, which DFT may not use (9 atoms): 8 s on 4 vCPUs (Intel Xeon).", "r²SCAN+U single point, 16 runs (spin-polarised): from 17 s (9 atoms, 45 k-points, light settings) to 96 s (9 atoms, 64 k-points) on 4 vCPUs (Intel Xeon), summing to 12 min.", "r²SCAN+U search for the lowest filling of the orbitals, 3 runs (9 atoms, spin-polarised, light settings): from 16 s (24 k-points) to 2.6 min (32 k-points) on 4 vCPUs (Intel Xeon), summing to 4.3 min.", "r²SCAN+U relaxation (9 atoms, 64 k-points, spin-polarised, 14 steps): 5.8 min on 4 vCPUs (Intel Xeon).", "r²SCAN+U relaxation, 5 runs (spin-polarised): from 32 s (9 atoms, 64 k-points, 3 steps) to 79 s (18 atoms, 160 k-points, 2 steps) on 16 vCPUs (Intel Xeon), summing to 4.3 min.", "r²SCAN+U single point with band energies, 2 runs (9 atoms, 320 k-points, spin-polarised): 23 s (bands at 10 k-points) and 40 s (bands at 124 k-points) on 16 vCPUs (Intel Xeon).", "r²SCAN+U single point with band energies (9 atoms, 54 k-points, bands at 11 k-points, spin-polarised): 40 s on 4 vCPUs (Intel Xeon).", "r²SCAN+U+SOC single point with band energies, 2 runs (9 atoms, 54 k-points): 37 s (bands at 11 k-points) and 1.9 min (with a search for the band edges over many further k-points) on 16 vCPUs (Intel Xeon).", "Together these used 3.7 vCPU-hours."]}}